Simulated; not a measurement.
{"formula": "ZrSeS2", "space_group": "P2_1/m", "property": "surface energy and band edges", "of": {"face": "(0 0 1)", "termination": "2 S, with Zr at 1.53 Å beneath it as cut"}, "method": {"name": "r²SCAN+rVV10 on a slab, with HSE06 for the band edges that are marked so", "program": "dft", "known_error": "In our tests on ten faces, ionisation energies were on average 0.4 eV off in HSE06 and 0.8 in r²SCAN, and up to 1.1 and 1.7 too low (MgO), and seven faces' affinities 0.3 and 0.4 eV off on average, and up to 0.9 and 1.2; the surface energy is untested."}, "notes": ["Layers, chains or molecules can stay where the learned potential left them, with forces under the limit, so the outer atoms' moves are unsure.", "The cut breaks no bond between nearest neighbours.", "The slab is bare and stoichiometric. A learned potential (PET-OMat) chose its cut and starting positions, from which r²SCAN+rVV10 relaxed it, with its middle held. A reconstruction may have been missed."], "caution": "The crystal's structure or ground state is in some doubt; see the notes after the results.", "values": {"surface_energy_J_per_m2": 0.16, "cleavage_energy_meV_per_A2": 20.2, "ionisation_energy_eV": 5.59, "electron_affinity_eV": 4.72, "ionisation_energy_hse06_eV": 5.79, "electron_affinity_hse06_eV": 4.51, "gap_at_face_eV": 0.87, "tensile_surface_stress_averaged_over_directions_N_per_m": 0.0, "outer_atoms_move_out_from_slab_middle_A": {"S": 0.01}}, "structure": {"cell": {"a": 5.345, "b": 3.687, "c": 9.122, "beta": 97.41}, "sites": [["Zr", "2e", 0.2139, 0.25, 0.3357], ["Se", "2e", 0.7367, 0.25, 0.4409], ["S", "2e", 0.0201, 0.25, 0.8316], ["S", "2e", 0.6325, 0.25, 0.8355]], "relaxed_in": "r²SCAN+rVV10", "starting_structure": "a calculated one from the Open Quantum Materials Database", "slab": {"atoms": 24, "thickness_A": 27.1, "surface_cell": {"a": 3.69, "b": 5.34, "gamma": 90.0}}}, "ground_state": {"method": "r²SCAN+rVV10", "program": "dft", "energy_above_hull_meV_per_atom": 54, "magnetic_order": "none"}, "notes_on_the_results": {"notes": ["The remaining notes are on the crystal's structure and ground state.", "The crystal lies 54 meV per atom above another structure of this formula, one from our own calculations in space group P2_1/m too but with its atoms arranged differently.", "At its size, the gap in r²SCAN+rVV10 is typically 20 to 40% too narrow, by our tests, and can be under half the real one."]}, "run_times": {"this_property": ["The learned potential PET-OMat, first guess at the structure, which DFT may not use (8 atoms): 10 s on 4 vCPUs (Intel Xeon).", "The learned potential PET-OMat, screening and relaxations of candidate slabs, 3 runs (at most 128 atoms): from 70 s (1 face) to 1.9 min (13 faces) on 16 vCPUs, summing to 4.3 min.", "r²SCAN+rVV10 relaxation in a fixed cell (16 atoms, 30 k-points, cell with vacuum, 4 steps): 24 s on 4 vCPUs (Intel Xeon).", "r²SCAN+rVV10 relaxation in a fixed cell, 9 runs (cell with vacuum): from 20 s (24 atoms, 30 k-points, 2 steps) to 55 s (48 atoms, 12 k-points, 5 steps) on 16 vCPUs (Intel Xeon), summing to 5.9 min.", "r²SCAN+rVV10 single point, 6 runs: from 15 s (8 atoms, 192 k-points) to 43 s (24 atoms, 10 k-points, cell with vacuum) on 4 vCPUs (Intel Xeon), summing to 2.3 min.", "r²SCAN+rVV10 single point, 12 runs (cell with vacuum): from 18 s (24 atoms, 24 k-points) to 70 s (40 atoms, 24 k-points) on 16 vCPUs (Intel Xeon), summing to 6.9 min.", "r²SCAN+rVV10 single point with band energies, 5 runs (cell with vacuum): from 30 s (24 atoms, 48 k-points, bands at 33 k-points) to 2.3 min (48 atoms, 16 k-points, bands at 21 k-points) on 16 vCPUs, summing to 6.7 min.", "r²SCAN+rVV10 single point with band energies, 2 runs (8 atoms, bands at 1 k-point): 8 s (80 k-points) and 10 s (120 k-points) on 4 vCPUs (Intel Xeon).", "HSE06 single point with band energies (8 atoms, 80 k-points, bands at 3 k-points): 24 s on 16 vCPUs (AMD EPYC).", "HSE06 single point, 5 runs (cell with vacuum): from 31 s (16 atoms, 15 k-points) to 2.7 min (32 atoms, 10 k-points) on 16 vCPUs (Intel Xeon), summing to 9.7 min.", "Together these used 9.2 vCPU-hours.", "These runs were for 5 cuts of its faces together."]}}